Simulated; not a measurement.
{"formula": "CaV2O4", "space_group": "P2_1/c", "property": "a calculation that gave no result", "of": {"calculation": "a search for hops in a learned potential", "settings": {"ion": "O", "by": "interstitial"}}, "method": {"name": "a search for hops in a learned potential, for the crystal as relaxed in r²SCAN+U (U = 1 eV on V)", "program": "UPET 0.3.1, and the DFT code"}, "notes": ["The remaining notes are on the crystal's structure and ground state.", "In our tests on oxides, the gap in r²SCAN with a U missed measured ones by 0.5 eV on average, and was about as often too wide as too narrow.", "r²SCAN+U can choose the wrong magnetic order, or give one to a crystal that really has none.", "With a U, an order of the d orbitals can distort a crystal far more than it really does."], "structure": {"cell": {"a": 3.022, "b": 10.664, "c": 9.205, "beta": 90.95}, "sites": [["Ca", "4e", 0.2388, 0.154, 0.2455], ["V", "4e", 0.2512, 0.1124, 0.5673], ["V", "4e", 0.2543, 0.6042, 0.5803], ["O", "4e", 0.223, 0.2185, 0.9788], ["O", "4e", 0.2495, 0.5722, 0.0807], ["O", "4e", 0.2604, 0.5254, 0.3821], ["O", "4e", 0.2699, 0.6632, 0.7897]], "relaxed_in": "r²SCAN+U (U = 1 eV on V)", "starting_structure": "a measured one from the Crystallography Open Database"}, "ground_state": {"method": "r²SCAN+U", "program": "dft", "energy_above_hull_meV_per_atom": 0, "magnetic_order": "antiferromagnetic"}, "notes_on_the_results": {"notes": ["No barrier is given for interstitial O, since the search in the learned potential failed to reach the saddle of a hop that may decide the barrier. So DFT had no sound path to calculate. The search ran in the learned potential PET-OMat, in a supercell of 112 atoms that repeats every 10.9 Å, with the crystal's lattice held. The interstitial and its saddles were then relaxed again in a cell of 224 atoms (12.1 Å), whose energies are given. The potential has no notion of charge. The interstitial can rest in several forms. Form A is a pair of O atoms 2.23 Å apart that share one O4 site. Form B, which is 0.07 eV higher, is at (0.75, 0.47, 0.20), with 3 V at 1.96 to 2.00 Å, 1 Ca at 2.12 Å and 5 O at 2.10 to 2.46 Å. Energies are counted from the interstitial's lowest form. The interstitial's lowest hops are one from form A to form B, of 1.35 Å, with its saddle at 0.31 eV; one from form A to form A, in which 4 atoms move, but not in step, by 2.34, 2.28, 1.35 and 0.97 Å, at 1.34 eV; one from form A to form B, in which 3 atoms move, but not in step, by 2.34, 2.33 and 0.97 Å, at 1.38 eV; one from form A to form B, in which 3 atoms move, but not in step, by 3.56, 2.01 and 0.97 Å, at 1.62 eV; one from form A to form A, in which 4 atoms move together, by 3.39, 2.52, 1.35 and 0.97 Å, at 1.76 eV. Of 83 candidate hops, 17 were followed to a saddle, and 7 of those proved to be several hops in a row. As the potential relaxes them, without DFT, the hops that it followed to a saddle cross the crystal along b at 1.34 eV, which is at best an upper limit. That figure doesn't count as a value. Halfway along, and roughly relaxed by the potential in the smaller cell, one hop whose saddle wasn't reached lies at 2.17 eV. The search broke down there, so that is no result. Its band had its highest image at 19.23 eV when given up, which is no result either. Every barrier, place, length and energy here, but the perfect crystal's, comes from structures that the learned potential relaxed and DFT didn't. Fixed settings of the search for hops, unless a run says otherwise: BFGS relaxes the defect's forms to 0.015 eV/Å or for 150 steps, whichever comes first. Each hop is first relaxed halfway along, in up to 5 of the roomiest ways past the atoms in between. Only hops that may bear on a barrier, and a few more, get a band, by one of those ways. Another way gets one only if its middle lies below that band's top, so a lower way can be missed. A band starts with 5 to 9 images between its ends, and has springs of 1 eV/Å² and the improved tangent. FIRE moves it to 0.3 eV/Å or for 25 steps, and then, with its top image climbing and looser limits for the others, to 0.04 eV/Å or for 80 steps. A band that passes a resting place is split there. A top image that hasn't settled is then moved on its own, by BFGS. A hop is given up if its ends relax to other places, if over 0.12 eV/Å is left on its top image, or if an atom jumps over 2.2 Å between images. In a larger cell BFGS relaxes each form and saddle to 0.01 eV/Å or for 110 steps, with a saddle kept from moving along its unstable mode, or along its band if none is found. It counts as lost there if its fastest atom's distance to one of its 4 nearest neighbours changes by over 0.3 Å. Any band still running 120 minutes into the search is stopped, and so is any relaxation at 180 minutes. Fixed settings of the denser bands in PET-OMat: up to 12 hops that still have no saddle, and may decide the easiest path or the barrier that was asked for, get such bands from two starts, and keep the lower. Those have 7 to 35 images between their ends, whatever number the run has set, and springs of 5 eV/Å². FIRE moves them whole for up to 250 steps, and only then do their top images climb, by BFGS. They are given up 220 minutes into the search, and in this potential the search's other two limits on time are 180 minutes longer than usual. Within one search, any second potential only recalculates the energies, with no atom moved, and its figures aren't given here.", "The remaining notes are on the crystal's structure and ground state.", "The crystal's relaxation began in space group Pnma with 28 atoms in the primitive cell, and didn't keep that symmetry."]}, "run_times": {"this_calculation": ["The learned potential PET-OMat, relaxations and nudged elastic bands for an interstitial's hops, then single points of the smaller cell in MACE-MPA-0 (113 atoms, at least 17 paths, minima and saddles relaxed again with 225 atoms): 5.0 h on 16 vCPUs (Intel Xeon)."]}}